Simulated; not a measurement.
{"formula": "Ba2PdZn3Sn4", "space_group": "P-4m2", "property": "relaxed structure and formation energy", "method": {"name": "r²SCAN", "program": "dft", "known_error": "On alloys and other crystals with few anions or none in our tests, it missed measured formation enthalpies by 0.05 eV per atom and volumes by 1.5% on average. Its competing phases and elements may have used any of our builds. Put on one zero, their energies agreed within 0.13 meV per atom in nine of ten, but about one magnetic run in fifty ended in another state."}, "notes": ["A learned potential took the relaxation's first steps, and DFT finished it. No distortion of lower symmetry was looked for, except any that an order of spins or orbitals brings, so the crystal may be unstable against one.", "The values with spin–orbit coupling rest on a further run, with no atom moved. All the others leave it out.", "The hull is built from a list of measured and predicted phases of these elements, in the same method. Most of those were relaxed by a learned potential and then loosely by DFT, which in a few left the potential's cell as it was.", "In our tests the cohesive energies of 22 transition metals missed by 0.4 eV per atom on average, and a compound carries its elements' errors in proportion.", "The states at the Fermi level are averaged over about 0.1 eV.", "A label such as Zn1 counts that element's sites, in the structure's order.", "Our list of phases has no other structure of this formula, so none was compared.", "r²SCAN puts grey tin, the reference for Sn, about 0.1 eV per atom too far below white tin, the metal (against the real difference in Mehl et al., arXiv:2010.07168). So a metal's formation energy can be about 0.1 eV too high for each Sn atom, as our fit to measured intermetallics also finds, with a wide scatter. That changes its energy above the hull only where elemental Sn is a competing phase."], "structure": {"cell": {"a": 4.755, "c": 11.207}, "sites": [["Ba", "2g", 0, 0.5, 0.2427], ["Pd", "1a", 0, 0, 0], ["Zn", "1b", 0.5, 0.5, 0], ["Zn", "2g", 0, 0.5, 0.6371], ["Sn", "1c", 0.5, 0.5, 0.5], ["Sn", "1d", 0, 0, 0.5], ["Sn", "2g", 0, 0.5, 0.8799]], "relaxed_in": "r²SCAN", "before_relaxation": {"source": "a calculated one from the Alexandria database", "space_group": "P-4m2", "cell": {"a": 4.793, "c": 11.311}, "sites": [["Ba", "2g", 0, 0.5, 0.2425], ["Pd", "1a", 0, 0, 0], ["Zn", "1b", 0.5, 0.5, 0], ["Zn", "2g", 0, 0.5, 0.638], ["Sn", "1c", 0.5, 0.5, 0.5], ["Sn", "1d", 0, 0, 0.5], ["Sn", "2g", 0, 0.5, 0.8799]]}}, "values": {"formation_energy_eV_per_atom": -0.517, "energy_above_hull_meV_per_atom": 51, "cohesive_energy_eV_per_atom": 3.08, "band_gap_eV": 0.0, "states_at_fermi_level_per_eV_per_atom": 0.41, "unenhanced_sommerfeld_coefficient_mJ_per_K2_per_mol_of_atoms": 0.96, "density_g_per_cm3": 6.9, "volume_Å3_per_atom": 25.33, "magnetic_order": "none", "formation_energy_with_spin_orbit_eV_per_atom": -0.516, "band_gap_with_spin_orbit_eV": 0.0, "states_at_fermi_level_with_spin_orbit_per_eV_per_atom": 0.41, "dimensions_of_bonding": 3, "is_polar": false, "nearest_neighbours_Å": {"Zn–Sn": 2.72, "Pd–Sn": 2.73, "Ba–Pd": 3.61}, "neighbours": {"Ba": "2 Pd at 3.61 Å, 6 Zn (2 at 3.61 and 4 at 3.62 Å) and 8 Sn (4 at 3.63 and 4 at 3.74 Å) [1 more Sn at 4.07 Å]", "Pd": "4 Sn at 2.73 Å, 4 Zn at 3.36 Å and 4 Ba at 3.61 Å", "Zn1": "4 Sn at 2.73 Å, 4 Pd at 3.36 Å and 4 Ba at 3.61 Å", "Zn2": "5 Sn (1 at 2.72 and 4 at 2.83 Å) and 4 Ba at 3.62 Å", "Sn1 and Sn2": "4 Zn at 2.83 Å, 4 Sn at 3.36 Å and 4 Ba at 3.74 Å [distorted cuboctahedron]", "Sn3": "3 Zn (1 at 2.72 and 2 at 2.73 Å), 2 Pd at 2.73 Å and 4 Ba at 3.63 Å [1 more Ba at 4.07 Å]"}, "lowest_mixture_of_other_formulas": [{"formula": "BaSn2", "space_group": "P-3m1", "share_of_atoms": 0.6, "formation_energy_eV_per_atom": -0.696, "structure_is_from": "the Materials Project"}, {"formula": "PdZn3", "space_group": "I4/mmm", "share_of_atoms": 0.4, "formation_energy_eV_per_atom": -0.376, "structure_is_from": "the Materials Project"}], "energy_above_that_mixture_meV_per_atom": 51}, "notes_on_the_results": {"notes": ["The formation energy is relative to bcc Ba, fcc Pd (ferromagnetic in r²SCAN, unlike the real metal; the moments lower that metal by about 10 meV per Pd atom), hcp Zn and grey Sn.", "No lower state came from starting with parallel spins."]}, "run_times": {"relaxation_and_ground_state": ["The learned potential PET-MAD, first guess at the structure, which DFT may not use (10 atoms): 12 s on 4 vCPUs (AMD EPYC).", "r²SCAN single point, 5 runs (10 atoms): from 10 s (128 k-points, light settings) to 23 s (384 k-points) on 4 vCPUs (AMD EPYC), summing to 80 s.", "r²SCAN relaxation (10 atoms, 144 k-points, 6 steps): 40 s on 4 vCPUs (AMD EPYC).", "r²SCAN single point with band energies (10 atoms, 192 k-points, bands at 101 k-points): 14 s on 16 vCPUs (AMD EPYC).", "r²SCAN single point with density of states (10 atoms, 72 k-points, 576-point k-mesh for the density of states): 34 s on 4 vCPUs (AMD EPYC).", "r²SCAN+SOC single point with density of states (10 atoms, 72 k-points, 576-point k-mesh for the density of states): 42 s on 16 vCPUs (AMD EPYC).", "Together these used 26 vCPU-minutes."]}}